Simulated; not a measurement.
{"formula": "ZnGe(SO4)3", "space_group": "R3c", "property": "Bader charges", "method": {"name": "r²SCAN, with Bader's analysis of the density", "program": "our DFT code", "known_error": "In our tests on over 100 crystals, our DFT code's and VASP's mean charges of an element differed by 0.01 e in the median, and by about 0.3 e at most, in perchlorates, where our DFT code's match a calculation with all the electrons."}, "notes": ["A Bader charge is not an oxidation state: in a salt it's usually smaller, and in an alloy it also counts how the atoms share the space.", "Our own script averages the atoms' charges, and gives any maximum of the density on a bond between two like atoms of a non-metal or metalloid to those atoms.", "The remaining notes are on the crystal's structure and ground state.", "The gap in r²SCAN is typically 20 to 30% too narrow, by our tests."], "caution": "The crystal's structure or ground state is in some doubt; see the notes after the results.", "structure": {"cell": {"a": 7.963, "c": 23.209}, "sites": [["Zn", "6a", 0, 0, 0.0047], ["Ge", "6a", 0, 0, 0.1988], ["S", "18b", 0.0545, 0.3668, 0.2712], ["O", "18b", 0.0791, 0.2276, 0.5623], ["O", "18b", 0.0938, 0.2137, 0.2485], ["O", "18b", 0.0953, 0.478, 0.6231], ["O", "18b", 0.1925, 0.4379, 0.3225]], "relaxed_in": "r²SCAN", "starting_structure": "a calculated one from the Materials Project"}, "values": {"mean_charges_e": {"Zn": 1.53, "Ge": 2.71, "S": 4.12, "O": -1.38}, "mean_basin_volumes_Å3": {"Zn": 8.9, "Ge": 5.8, "S": 3.4, "O": 14.7}}, "ground_state": {"method": "r²SCAN", "program": "our DFT code", "energy_above_hull_meV_per_atom": 3, "magnetic_order": "none"}, "notes_on_the_results": {"notes": ["The basins leave out 5% of the cell, where the density is under 0.001 electrons per bohr³.", "The remaining notes are on the crystal's structure and ground state.", "The crystal's relaxation moved far from the starting structure."]}, "run_times": {"this_property": ["Our DFT code, r²SCAN single point with Bader charges (34 atoms, 108 k-points): 22 s on 16 vCPUs (AMD EPYC)."]}}